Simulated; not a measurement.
{"formula": "C6H4Cl2CuN2S", "space_group": "P2_1/m", "property": "one free layer's structure and bands, and the energy to peel it off the crystal", "method": {"name": "r²SCAN+rVV10, with HSE06 for the gap that is marked so", "program": "dft", "known_error": "Layers with moments or a Hubbard U are all but untested against measurement, and in our tests of r²SCAN+rVV10 on others its exfoliation energies lay within the wide scatter of measurements for three crystals and 35% under the one measurement for a fourth, the gaps of 11 monolayers were on average a fifth narrower than tunnelling spectra give on a substrate (which itself narrows them), and the ionisation energies of three dichalcogenides were within 0.15 eV of the usual values on a substrate, so that with the narrow gaps their affinities came out 0.4 to 0.6 eV too large, while wide-gap BN's ionisation energy was 1.5 eV too small. Those tests were all without HSE06."}, "notes": ["X lies along the layer's a, and Y along its b.", "Here k is in the reciprocal vectors of the layer's cell.", "The layer's values leave out spin–orbit coupling.", "The free layer keeps the order of spins that it has within the crystal, and no other was tried.", "The shortest contact between the crystal's layers is H–H.", "The layer was relaxed with about 14 Å of vacuum between its images, keeping its symmetry, and wasn't tested for distortions or unstable vibrations. Its cell is converged to about 0.3% by its stress, with any steps made between relaxations in fixed cells.", "The space group and the ground state are the bulk crystal's, as are the sizes of the errors in the later notes, though their warnings about the method hold for the layer too.", "The remaining notes are on the crystal's structure and ground state.", "r²SCAN binds monovalent Cu in halides too weakly against divalent Cu and the metal, by 0.3 to 0.5 eV for each Cu atom in our tests against measurement. So it makes the real CuCl, CuBr and CuI unstable, and halides with less Cu too stable.", "Without a U, the gap in r²SCAN+rVV10 of a compound with moments on an open d shell can be several times too narrow.", "r²SCAN+rVV10 can choose the wrong magnetic order, or give one to a crystal that really has none."], "caution": "Some of these results are doubtful; see the notes after them.", "structure": {"free_layer": {"layer_group_in_its_standard_setting": "p2_1/m11", "cell": {"a": 3.681, "b": 12.391, "gamma": 90.0}, "columns": ["element", "x", "y", "height_Å", "moment_within_its_sphere_μB"], "atoms": [["Cu", 0.0, 0.0, 0.0, -0.61], ["Cu", 0.0, 0.5, 0.0, 0.61], ["C", 0.8062, 0.1928, -4.292, 0.0], ["C", 0.8062, 0.3072, -4.292, 0.0], ["C", 0.8809, 0.1341, -3.164, 0.0], ["C", 0.8809, 0.3659, -3.164, 0.0], ["C", 0.9532, 0.1921, -1.984, 0.0], ["C", 0.9532, 0.3079, -1.984, 0.0], ["C", 0.0468, 0.6922, 1.984, 0.0], ["C", 0.0468, 0.8078, 1.984, 0.0], ["C", 0.1191, 0.6341, 3.164, 0.0], ["C", 0.1191, 0.8659, 3.164, 0.0], ["C", 0.1938, 0.6928, 4.292, 0.0], ["C", 0.1938, 0.8072, 4.292, 0.0], ["N", 0.0251, 0.1517, -0.756, -0.05], ["N", 0.0251, 0.3483, -0.756, 0.05], ["N", 0.9749, 0.6517, 0.756, 0.05], ["N", 0.9749, 0.8483, 0.756, -0.05], ["H", 0.7458, 0.1506, -5.214, 0.0], ["H", 0.7458, 0.3494, -5.214, 0.0], ["H", 0.884, 0.047, -3.154, 0.0], ["H", 0.884, 0.453, -3.154, 0.0], ["H", 0.116, 0.547, 3.154, 0.0], ["H", 0.116, 0.953, 3.154, 0.0], ["H", 0.2542, 0.6506, 5.214, 0.0], ["H", 0.2542, 0.8494, 5.214, 0.0], ["S", 0.9118, 0.75, -0.288, 0.0], ["S", 0.0882, 0.25, 0.288, 0.0], ["Cl", 0.3984, 0.5596, -1.579, 0.09], ["Cl", 0.3984, 0.9404, -1.579, -0.09], ["Cl", 0.6016, 0.0596, 1.579, -0.09], ["Cl", 0.6016, 0.4404, 1.579, 0.09]], "relaxed_in": "r²SCAN+rVV10"}, "bulk_crystal": {"cell": {"a": 3.681, "b": 12.391, "c": 8.694, "beta": 98.87}, "sites": [["Cu", "2a", 0, 0, 0], ["C", "4f", 0.0033, 0.1342, 0.6321], ["C", "4f", 0.0316, 0.692, 0.2315], ["C", "4f", 0.0471, 0.1928, 0.5026], ["N", "4f", 0.0638, 0.6516, 0.0898], ["H", "4f", -0.0015, 0.0471, 0.6329], ["H", "4f", 0.083, 0.1511, 0.3965], ["S", "2e", 0.9037, 0.25, 0.0304], ["Cl", "4f", 0.4642, 0.0607, 0.1831]], "relaxed_in": "r²SCAN+rVV10", "starting_structure": "a measured one from the Crystallography Open Database"}}, "values": {"exfoliation_energy_meV_per_Å2": 17.6, "exfoliation_energy_meV_per_atom": 25, "layer_band_gap_eV": 1.24, "layer_gap_is_direct": null, "layer_least_direct_gap_eV": 1.3, "layer_least_direct_gap_at": "Y", "layer_band_gap_hse06_eV": 2.62, "layer_ionisation_energy_eV": 5.29, "layer_electron_affinity_eV": 4.05, "layer_magnetic_order": "antiferromagnetic", "layer_thickness_between_outermost_nuclei_Å": 10.43, "layer_strain_when_freed_percent": 0.0, "layer_spacing_in_the_crystal_Å": 8.59, "shortest_contact_between_layers_Å": 2.48}, "ground_state": {"method": "r²SCAN+rVV10", "program": "dft", "energy_above_hull_meV_per_atom": 264, "magnetic_order": "antiferromagnetic"}, "notes_on_the_results": {"notes": ["The layer's gap comes out indirect, with its valence top at Γ and its conduction bottom at a point near k = (0.33, 0.44), but by under 0.1 eV, too little for the method to settle.", "In HSE06, by the DFT code, at the same positions and without spin–orbit coupling, the layer's gap is 2.62 eV. The crystal's gap in HSE06 is 2.50 eV."]}, "run_times": {"this_property": ["r²SCAN+rVV10 single point, 12 runs (32 atoms, spin-polarised): from 13 s to 26 s (both of those: 48 k-points) on 16 vCPUs (AMD EPYC), summing to 3.8 min.", "r²SCAN+rVV10 relaxation in a fixed cell, 6 runs (32 atoms, spin-polarised): from 26 s (12 k-points, cell with vacuum, 5 steps) to 41 s (48 k-points, 8 steps) on 16 vCPUs (AMD EPYC), summing to 3.5 min.", "r²SCAN+rVV10 single point with band energies, 2 runs (32 atoms, 12 k-points, spin-polarised, cell with vacuum): 73 s (bands at 68 k-points) and 77 s (bands at 71 k-points) on 16 vCPUs (AMD EPYC).", "HSE06 single point with band energies (32 atoms, 6 k-points, bands at 4 k-points, spin-polarised, cell with vacuum): 82 s on 32 vCPUs (AMD EPYC).", "HSE06 single point with band energies (32 atoms, 20 k-points, bands at 4 k-points, spin-polarised): 88 s on 16 vCPUs (AMD EPYC).", "Together these used 3.7 vCPU-hours."]}}